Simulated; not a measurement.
{"formula": "K2BiHCl6", "space_group": "P1", "property": "band gap", "method": {"name": "HSE06, without phonons or spin–orbit coupling, but for the values that name the coupling", "program": "dft", "known_error": "In our tests on 56 compounds of Tl, Pb or Bi, HSE06 without spin–orbit coupling missed the measured gap by 0.5 eV on average, and was usually too wide."}, "notes": ["HSE06's band edges were sought on its k-mesh, at points where the ground state's bands lie at or near their edges, and where its own levels pointed to a narrower gap. So a place that symmetry doesn't fix is usually taken from those bands, and is only rough.", "The change that spin–orbit coupling makes to the gap is from HSE06 made self-consistent with it.", "In our tests on 16 gaps under 4 eV, HSE06 with the coupling was 0.2 eV narrower than measured on average, and it can be 1 eV narrower in an ionic crystal.", "Coordinates of k are in the reciprocal axes of the conventional cell."], "caution": "The crystal's structure or ground state is in some doubt; see the notes after the results.", "values": {"band_gap_eV": 4.85, "gap_type": "indirect, but nearly direct", "valence_top_at": "zone-boundary point k = (0, 0, 0.5)", "conduction_bottom_at": "near k = (0.41, 0.02, −0.4)", "least_direct_gap_eV": 4.87, "least_direct_gap_at": "zone-boundary point k = (0.5, 0, −0.5)", "band_gap_with_spin_orbit_eV": 3.87, "gap_type_with_spin_orbit": "indirect", "least_direct_gap_with_spin_orbit_eV": 3.92}, "structure": {"cell": {"a": 5.97, "b": 7.681, "c": 7.612, "alpha": 108.35, "beta": 111.81, "gamma": 104.07}, "sites": [["K", "1a", 0, 0, 0], ["K", "1a", 0.1588, 0.6741, 0.4501], ["Bi", "1a", 0.5774, 0.3595, 0.7739], ["H", "1a", 0.7734, 0.1449, 0.4164], ["Cl", "1a", 0.0199, 0.2482, 0.4234], ["Cl", "1a", 0.0543, 0.4033, 0.9564], ["Cl", "1a", 0.4488, 0.0602, 0.8855], ["Cl", "1a", 0.4941, 0.0322, 0.4079], ["Cl", "1a", 0.6856, 0.5912, 0.5868], ["Cl", "1a", 0.6987, 0.6839, 0.102]], "relaxed_in": "r²SCAN+rVV10", "starting_structure": "a calculated one from the Alexandria database"}, "ground_state": {"method": "r²SCAN+rVV10", "program": "dft", "energy_above_hull_meV_per_atom": 47, "band_gap_eV": 4.24, "band_gap_with_spin_orbit_eV": 3.3, "magnetic_order": "none"}, "notes_on_the_results": {"notes": ["The remaining notes are on the crystal's structure and ground state.", "The crystal's relaxation moved far from the starting structure."]}, "run_times": {"this_property": ["HSE06 single point with band energies, 2 runs (10 atoms): 14 s (18 k-points, bands at 4 k-points) and 28 s (36 k-points, bands at 8 k-points) on 16 vCPUs (Intel Xeon).", "HSE06+SOC single point with band energies (10 atoms, 18 k-points, bands at 4 k-points): 2.5 min on 16 vCPUs (Intel Xeon).", "Together these used 51 vCPU-minutes."]}}